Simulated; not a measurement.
{"formula": "Li7VAs4", "space_group": "C2/c", "property": "band gap", "method": {"name": "HSE06, without phonons or spin–orbit coupling, but for the values that name the coupling", "program": "dft", "known_error": "In our tests on 150 semiconductors to which it gave 1 to 4 eV, HSE06 missed the measured gap by 0.3 eV on average, and was up to about 1 eV too narrow in ionic ones."}, "notes": ["HSE06's band edges were sought on its k-mesh, at points where the ground state's bands lie at or near their edges, and where its own levels pointed to a narrower gap. So a place that symmetry doesn't fix is usually taken from those bands, and is only rough.", "Coordinates of k are in the reciprocal axes of the conventional cell."], "values": {"band_gap_eV": 1.68, "gap_type": "indirect", "valence_top_at": "zone-boundary point k = (0.5, 0.5, −0.5)", "conduction_bottom_at": "near k = (1, 0.08, 0)", "least_direct_gap_eV": 1.82, "least_direct_gap_at": "near k = (0.59, 0, −0.03)", "band_gap_with_spin_orbit_eV": 1.67}, "structure": {"cell": {"a": 13.306, "b": 6.031, "c": 11.94, "beta": 116.71}, "sites": [["Li", "4e", 0, 0.2387, 0.25], ["Li", "8f", 0.0009, 0.2503, 0.0083], ["Li", "8f", 0.2404, 0.2272, 0.1212], ["Li", "8f", 0.2502, 0.2738, 0.6241], ["V", "4e", 0, 0.7391, 0.25], ["As", "8f", 0.1171, 0.0392, 0.6941], ["As", "8f", 0.1163, 0.4828, 0.923]], "relaxed_in": "r²SCAN", "starting_structure": "a calculated one from the Materials Project"}, "ground_state": {"method": "r²SCAN", "program": "dft", "energy_above_hull_meV_per_atom": 0, "band_gap_eV": 1.15, "magnetic_order": "none"}, "notes_on_the_results": {"notes": ["The gap with spin–orbit coupling is HSE06's, less the 0.01 eV that the coupling takes from the gap in r²SCAN on this structure."]}, "run_times": {"this_property": ["HSE06 single point with band energies (24 atoms, 50 k-points, bands at 8 k-points): 36 s on 32 vCPUs (Intel Xeon).", "r²SCAN+SOC single point with band energies (24 atoms, 24 k-points, with a search for the band edges over many further k-points): 40 s on 16 vCPUs (Intel Xeon).", "Together these used 30 vCPU-minutes.", "Of these, the runs added for a study of the band edges with spin–orbit coupling (methods run: r²SCAN+SOC) used 11 vCPU-minutes.", "A calculation may also rest on runs that weren't added for it."]}}